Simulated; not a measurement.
{"formula": "Sr2Pt4Ga3Si", "space_group": "P-4m2", "property": "relaxed structure and formation energy", "method": {"name": "r²SCAN", "program": "our DFT code", "known_error": "On alloys and other crystals with few anions or none in our tests, it missed measured formation enthalpies by 0.05 eV per atom and volumes by 1.5% on average. Its competing phases and elements may have used any of our builds. Put on one zero, their energies agreed within 0.13 meV per atom in nine of ten, but about one magnetic run in fifty ended in another state."}, "notes": ["A learned potential took the relaxation's first steps, and DFT finished it. No distortion of lower symmetry was looked for, except any that an order of spins or orbitals brings, so the crystal may be unstable against one.", "The values with spin–orbit coupling rest on a further run, with no atom moved. All the others leave it out. In our tests on six compounds, our DFT code and VASP differed by 0.01 eV per atom on average in the coupling's effect on the formation energy.", "The hull is built from a list of measured and predicted phases of these elements, in the same method. Most of those were relaxed by a learned potential and then loosely by DFT, which in a few left the potential's cell as it was.", "In our tests the cohesive energies of 22 transition metals missed by 0.4 eV per atom on average, and a compound carries its elements' errors in proportion.", "The states at the Fermi level are averaged over about 0.1 eV.", "A label such as Pt1 counts that element's sites, in the structure's order.", "The formation energy is relative to fcc Sr (ferromagnetic in r²SCAN, unlike the real metal; the moments lower that metal by about 8 meV per Sr atom), fcc Pt, α-Ga and diamond Si.", "Our list of phases has no other structure of this formula, so none was compared."], "caution": "Some of these results are doubtful; see the notes after them.", "structure": {"cell": {"a": 4.398, "c": 10.046}, "sites": [["Sr", "2g", 0, 0.5, 0.2499], ["Pt", "1a", 0, 0, 0], ["Pt", "1b", 0.5, 0.5, 0], ["Pt", "2g", 0, 0.5, 0.6191], ["Ga", "1c", 0.5, 0.5, 0.5], ["Ga", "2g", 0, 0.5, 0.8731], ["Si", "1d", 0, 0, 0.5]], "relaxed_in": "r²SCAN", "before_relaxation": {"source": "a calculated one from the Alexandria database", "space_group": "P-4m2", "cell": {"a": 4.461, "c": 10.015}, "sites": [["Sr", "2g", 0, 0.5, 0.2491], ["Pt", "1a", 0, 0, 0], ["Pt", "1b", 0.5, 0.5, 0], ["Pt", "2g", 0, 0.5, 0.6179], ["Ga", "1c", 0.5, 0.5, 0.5], ["Ga", "2g", 0, 0.5, 0.8739], ["Si", "1d", 0, 0, 0.5]]}}, "values": {"formation_energy_eV_per_atom": -0.932, "energy_above_hull_meV_per_atom": 23, "cohesive_energy_eV_per_atom": 4.88, "band_gap_eV": 0.0, "states_at_fermi_level_per_eV_per_atom": 0.52, "unenhanced_sommerfeld_coefficient_mJ_per_K2_per_mol_of_atoms": 1.23, "density_g_per_cm3": 10.2, "volume_Å3_per_atom": 19.43, "magnetic_order": "none", "formation_energy_with_spin_orbit_eV_per_atom": -0.908, "band_gap_with_spin_orbit_eV": 0.0, "states_at_fermi_level_with_spin_orbit_per_eV_per_atom": 0.55, "dimensions_of_bonding": 3, "is_polar": false, "nearest_neighbours_Å": {"Pt–Ga": 2.5, "Pt–Si": 2.5, "Sr–Pt": 3.34}, "neighbours": {"Sr": "8 Pt (4 at 3.34 and 4 at 3.38 Å), 6 Ga (2 at 3.34 and 4 at 3.35 Å) and 2 Si at 3.34 Å", "Pt1 and Pt2": "4 Ga at 2.54 Å, 4 Pt at 3.11 Å and 4 Sr at 3.34 Å [distorted cuboctahedron]", "Pt3": "3 Ga (2 at 2.50 and 1 at 2.55 Å), 2 Si at 2.50 Å and 4 Sr at 3.38 Å", "Ga1": "4 Pt at 2.50 Å, 4 Si at 3.11 Å and 4 Sr at 3.34 Å", "Ga2": "5 Pt (4 at 2.54 and 1 at 2.55 Å) and 4 Sr at 3.35 Å", "Si": "4 Pt at 2.50 Å, 4 Ga at 3.11 Å and 4 Sr at 3.34 Å"}, "lowest_mixture_of_other_formulas": [{"formula": "SrPt2Ga2", "space_group": "P4/nmm", "share_of_atoms": 0.5, "formation_energy_eV_per_atom": -0.935, "structure_is_from": "Alexandria"}, {"formula": "SrPt2GaSi", "space_group": "P4/nmm", "share_of_atoms": 0.5, "formation_energy_eV_per_atom": -0.974, "structure_is_from": "OQMD"}], "energy_above_that_mixture_meV_per_atom": 23}, "notes_on_the_results": {"notes": ["In a separate calculation of its elastic constants at 0 K, a strain lowered the structure's energy, so it came out mechanically unstable. These values are for it undistorted.", "No lower state came from starting with parallel or opposed spins."]}, "run_times": {"relaxation_and_ground_state": ["The learned potential PET-MAD, first guess at the structure, which DFT may not use (10 atoms): 13 s on 4 vCPUs (AMD EPYC).", "Our DFT code, r²SCAN single point, 9 runs (10 atoms): from 18 s (196 k-points, light settings) to 42 s (486 k-points) on 4 vCPUs (Intel Xeon), summing to 4.6 min.", "Our DFT code, r²SCAN single point, 3 runs (20 atoms, spin-polarised, light settings): from 22 s (98 k-points) to 41 s (128 k-points) on 16 vCPUs (Intel Xeon), summing to 89 s.", "Our DFT code, r²SCAN relaxation (10 atoms, 196 k-points, 5 steps): 39 s on 4 vCPUs (Intel Xeon).", "Our DFT code, r²SCAN relaxation (10 atoms, 486 k-points, 5 steps): 19 s on 16 vCPUs (Intel Xeon).", "Our DFT code, r²SCAN single point with band energies (10 atoms, 256 k-points, bands at 126 k-points): 18 s on 16 vCPUs (Intel Xeon).", "Our DFT code, r²SCAN single point with density of states (10 atoms, 147 k-points, 1,176-point k-mesh for the density of states): 25 s on 16 vCPUs (Intel Xeon).", "Our DFT code, r²SCAN+SOC single point with density of states (10 atoms, 147 k-points, 1,176-point k-mesh for the density of states): 49 s on 16 vCPUs (Intel Xeon).", "Together these used 75 vCPU-minutes."]}}